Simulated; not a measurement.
{"formula": "LiBe4P3", "space_group": "R-3m", "property": "electric field gradients and quadrupole couplings", "method": {"name": "r²SCAN", "program": "dft", "known_error": "In our tests on 74 crystals, 83 quadrupole couplings of various elements lay typically 10% from the measured ones, and within 25% four times in five, though small ones can be far off."}, "notes": ["The gradients are for atoms at rest. Vzz is the tensor's principal value of largest size. A coupling is the size of eQVzz/h, for the isotope's tabulated quadrupole moment Q (Stone, IAEA, INDC(NDS)-0833, 2021). A site's number counts its element's sites in the structure's order."], "structure": {"cell": {"a": 3.614, "c": 28.302}, "sites": [["Li", "3a", 0, 0, 0], ["Be", "6c", 0, 0, 0.1989], ["Be", "6c", 0, 0, 0.41], ["P", "3b", 0, 0, 0.5], ["P", "6c", 0, 0, 0.2727]], "relaxed_in": "r²SCAN", "starting_structure": "a calculated one, made by putting other elements into a structure from the Materials Project or the Crystallography Open Database and relaxing it with the learned potential PET-OMat"}, "values": {"sites": {"Li": {"Vzz_1e21_V_per_m2": -0.011, "asymmetry": 0.0, "Vzz_axis": "along c", "isotope": "7Li", "quadrupole_coupling_size_MHz": 0.01, "highest_NQR_line_MHz": 0.005}, "Be1": {"Vzz_1e21_V_per_m2": -0.4, "asymmetry": 0.0, "isotope": "9Be", "quadrupole_coupling_size_MHz": 0.511, "highest_NQR_line_MHz": 0.256}, "Be2": {"Vzz_1e21_V_per_m2": 0.72, "asymmetry": 0.0, "isotope": "9Be", "quadrupole_coupling_size_MHz": 0.925, "highest_NQR_line_MHz": 0.462}, "P1": {"Vzz_1e21_V_per_m2": -0.97, "asymmetry": 0.0}, "P2": {"Vzz_1e21_V_per_m2": 0.99, "asymmetry": 0.0}}}, "ground_state": {"method": "r²SCAN", "program": "dft", "energy_above_hull_meV_per_atom": 15, "magnetic_order": "none"}, "notes_on_the_results": {"notes": ["The remaining notes are on the crystal's structure and ground state.", "At its size, the gap in r²SCAN is typically 20 to 40% too narrow, by our tests, and can be under half the real one."]}, "run_times": {"this_property": ["r²SCAN single point with electric field gradients (8 atoms, 432 k-points): 7 s on 4 vCPUs (Intel Xeon)."]}}